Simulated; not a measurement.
{"formula": "Sr7Mn4O12", "space_group": "P2_1/c", "property": "surface energy and band edges", "of": {"face": "(0 0 1)", "terminations": ["Sr, with SrO at 0.31 Å beneath it as cut", "SrO, with MnO at 0.39 Å beneath it as cut"]}, "method": {"name": "r²SCAN+U (U = 1.7 eV on Mn) on a slab", "program": "dft"}, "notes": ["The cut breaks 17.9 Sr–O (2.52 to 2.88 Å) bonds per nm², for the two new faces together.", "The slab's two sides differ, so its energy and stress are their means, and any pair of numbers is in the order of the terminations.", "With a U, the d or f electrons at a face may have several states, and no other was sought.", "The slab is bare and stoichiometric. A learned potential (PET-OMat) chose its cut.", "The remaining notes are on the crystal's structure and ground state.", "In our tests on oxides, the gap in r²SCAN with a U missed measured ones by 0.5 eV on average, and was about as often too wide as too narrow.", "r²SCAN+U can choose the wrong magnetic order, or give one to a crystal that really has none."], "caution": "Some of these results are doubtful; see the notes after them.", "structure": {"cell": {"a": 6.957, "b": 9.649, "c": 10.038, "beta": 93.45}, "sites": [["Sr", "2a", 0, 0, 0], ["Sr", "4e", 0.1646, 0.1498, 0.2894], ["Sr", "4e", 0.3529, 0.0105, 0.6713], ["Sr", "4e", 0.5008, 0.6824, 0.4686], ["Mn", "4e", 0.07, 0.6581, 0.9344], ["Mn", "4e", 0.2631, 0.6753, 0.727], ["O", "4e", 0.0038, 0.6023, 0.738], ["O", "4e", 0.1723, 0.2293, 0.5299], ["O", "4e", 0.1792, 0.6664, 0.3295], ["O", "4e", 0.3245, 0.5772, 0.9272], ["O", "4e", 0.3362, 0.5223, 0.6239], ["O", "4e", 0.4925, 0.2429, 0.2875]], "relaxed_in": "r²SCAN+U (U = 1.7 eV on Mn)", "starting_structure": "a measured one from the Crystallography Open Database", "slab": {"atoms": 138, "thickness_A": 30.1, "surface_cell": {"a": 6.96, "b": 9.65, "gamma": 90.0}}}, "values": {"mean_surface_energy_J_per_m2": null, "ionisation_energy_eV": null, "electron_affinity_eV": null}, "ground_state": {"method": "r²SCAN+U", "program": "dft", "energy_above_hull_meV_per_atom": 31, "magnetic_order": "antiferromagnetic"}, "notes_on_the_results": {"notes": ["As cut, the slab has an electric field inside, from a polar cut or from charge that passes between its sides, and it wasn't relaxed. Another termination of this face needn't have one. Such a field tilts a slab's levels, and makes its energy depend on its thickness. So its figures are unreliable, and none is given as a value."], "on_the_method": {"known_error": "None applies, since it gives no value."}}, "run_times": {"this_property": ["The learned potential PET-OMat, first guess at the structure, which DFT may not use (46 atoms): 10 s on 4 vCPUs (Intel Xeon).", "The learned potential PET-OMat, screening and relaxations of candidate slabs, 4 runs: from 2.2 min (at most 96 atoms, 1 face) to 14 min (at most 200 atoms, 6 faces) on 16 vCPUs (AMD EPYC), summing to 26 min.", "r²SCAN+U single point, 21 runs (spin-polarised): from 28 s (46 atoms, 18 k-points) to 12 min (138 atoms, 15 k-points, cell with vacuum) on 16 vCPUs (AMD EPYC), summing to 99 min.", "r²SCAN+U single point, 4 runs (138 atoms, 48 k-points, spin-polarised, cell with vacuum): 23 to 49 min each on 32 vCPUs, summing to 2.1 h.", "r²SCAN+U relaxation in a fixed cell, 12 runs (spin-polarised): from 77 s (46 atoms, 18 k-points, 5 steps) to 23 min (92 atoms, 6 k-points, cell with vacuum, 29 steps) on 16 vCPUs (AMD EPYC), summing to 94 min.", "r²SCAN+U single point with band energies, 4 runs (spin-polarised): from 26 s (46 atoms, 12 k-points, bands at 1 k-point) to 19 min (138 atoms, 15 k-points, bands at 17 k-points, cell with vacuum) on 16 vCPUs (AMD EPYC), summing to 52 min.", "HSE06 single point with band energies (46 atoms, 12 k-points, bands at 2 k-points, spin-polarised): 1.9 min on 32 vCPUs (AMD EPYC).", "HSE06 single point (92 atoms, 2 k-points, spin-polarised, cell with vacuum): 73 min on 32 vCPUs (AMD EPYC).", "HSE06 single point, unfinished (92 atoms, 6 k-points, spin-polarised, cell with vacuum): 20 h on 32 vCPUs (AMD EPYC).", "Together these used 820 vCPU-hours.", "These runs were for 7 cuts of its faces together."]}}